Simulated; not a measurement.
{"formula": "Sr2Ru2Ge2C", "space_group": "C2/m", "property": "Bader charges", "method": {"name": "r²SCAN, with Bader's analysis of the density", "program": "our DFT code", "known_error": "In our tests on over 100 crystals, our DFT code's and VASP's mean charges of an element differed by 0.01 e in the median, and by about 0.3 e at most, in perchlorates, where our DFT code's match a calculation with all the electrons."}, "notes": ["A Bader charge is not an oxidation state: in a salt it's usually smaller, and in an alloy it also counts how the atoms share the space.", "Our own script averages the atoms' charges, and gives any maximum of the density on a bond between two like atoms of a non-metal or metalloid to those atoms.", "Electrons between the atoms, as in an electride, count as an atom's unless the density has a maximum there."], "values": {"mean_charges_e": {"Sr": 1.4, "Ru": -0.37, "Ge": -0.55, "C": -0.97}, "mean_basin_volumes_Å3": {"Sr": 18.9, "Ru": 20.9, "Ge": 24.7, "C": 14.2}}, "structure": {"cell": {"a": 11.395, "b": 4.23, "c": 7.451, "beta": 127.21}, "sites": [["Sr", "4i", 0.4392, 0, 0.6948], ["Ru", "4i", 0.189, 0, 0.0796], ["Ge", "4i", 0.1831, 0, 0.7434], ["C", "2a", 0, 0, 0]], "relaxed_in": "r²SCAN", "starting_structure": "a calculated one from the Alexandria database"}, "ground_state": {"method": "r²SCAN", "program": "our DFT code", "energy_above_hull_meV_per_atom": 0, "magnetic_order": "none"}, "run_times": {"this_property": ["Our DFT code, r²SCAN single point with Bader charges (7 atoms, 672 k-points): 13 s on 16 vCPUs (AMD EPYC)."]}}